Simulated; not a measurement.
{"formula": "MnIr", "space_group": "P4/mmm", "property": "dilute substitutional solute", "of": {"solute": "Hf"}, "method": {"name": "r²SCAN supercell, relaxed in a fixed cell and corrected for its strain", "program": "dft", "known_error": "In pure non-magnetic metals, plain r²SCAN missed 22 measured heats of solution by 0.13 eV on average and up to 0.5, 32 changes of volume by 0.6 Å³ and up to 3.8, with transition metals' the worst, and 18 bindings with a vacancy by 0.07 eV and up to 0.2, and all three heats at saturation were 0.3 to 0.7 eV too high; no compound was checked; no magnet was checked in this functional."}, "notes": ["One atom of Hf took the place of one of Mn or Ir in an antiferromagnetic supercell of 64 atoms that repeats every 10.6 Å, and the atoms were relaxed in the fixed cell. Each of two unlike sites was calculated.", "No site between the atoms was calculated. Each relaxation kept its starting symmetry, so a lower form with less would have been missed. Zero-point motion and the entropy of vibrations are left out.", "The values leave out spin–orbit coupling.", "The remaining notes are on the crystal's structure and ground state.", "r²SCAN can give a metal moments that are too large, or that the real one lacks, and can choose the wrong order.", "r²SCAN's large moments on Mn made several metals' volumes over 5% too large in our tests."], "caution": "Some of these results are doubtful; see the notes after them.", "values": {"replaces": "Mn", "heat_of_solution_from_its_element_eV": -1.59, "chemical_potential_of_the_replaced_atom_for_that_heat_from_its_element_eV": -0.91, "heat_of_solution_at_saturation_eV": 0.78, "change_of_volume_Å3_per_solute_atom": 9.6}, "structure": {"cell": {"a": 2.739, "c": 3.613}, "sites": [["Mn", "1a", 0, 0, 0], ["Ir", "1d", 0.5, 0.5, 0.5]], "relaxed_in": "r²SCAN", "starting_structure": "a measured one from the Crystallography Open Database"}, "ground_state": {"method": "r²SCAN", "program": "dft", "energy_above_hull_meV_per_atom": 0, "magnetic_order": "antiferromagnetic"}, "notes_on_the_results": {"notes": ["Its heat of solution on Mn is −1.59 eV, counted from hcp Hf (space group P6_3/mmc), so dissolving it gives off heat. That is for the growth of the host that favours the solute most, with a chemical potential, counted from the element at 0 K, of −0.91 eV for Mn, in equilibrium with solid MnIr₇ from Alexandria. It would be −0.12 eV on Ir, in the growth that favours each. At saturation the heat on Mn is 0.78 eV, with chemical potentials, counted from the elements at 0 K, of −1.75 eV for Hf and −0.28 eV for Mn, in equilibrium with solid HfMnIr₂ from OQMD. The higher that is, the less dissolves.", "Relaxing moves the nearest atoms: 8 Ir by 0.05 Å outwards on average; 4 Mn by 0.08 Å outwards on average. By the cell's stress and the host's bulk modulus, each atom of Hf would swell the crystal by 9.6 Å³, or 71% of a mean atom's volume. For the fixed cell's strain, 0.05 eV has been taken off its energy there. For so large a misfit, larger cells changed the heats by up to 0.2 eV in our tests. The Hf has next to no moment."]}, "run_times": {"this_property": ["Choice of a supercell: 3 s on 16 vCPUs (Intel Xeon).", "r²SCAN single point, 3 runs (4 atoms, 3,072 k-points, spin-polarised): 15 to 18 s each on 4 vCPUs (AMD EPYC), summing to 50 s.", "r²SCAN single point, 2 runs (64 atoms, 192 k-points, spin-polarised): 2.7 to 4.5 min each on 16 vCPUs (AMD EPYC).", "r²SCAN relaxation in a fixed cell, 4 runs (64 atoms, 16 k-points, spin-polarised): from 47 s (4 steps) to 91 s (5 steps) on 16 vCPUs (AMD EPYC), summing to 4.7 min.", "Together these used 3.2 vCPU-hours.", "Its runs, timed or not, include those on the perfect crystal, but not any shared ones behind its elements' energies and its competing phases."]}}